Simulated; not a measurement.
{"formula": "Na2TiI6", "space_group": "P2_1/c", "property": "band gap's change with temperature", "method": {"name": "the non-adiabatic theory of Allen, Heine and Cardona, with r²SCAN's electrons and harmonic phonons from displaced atoms in a supercell", "program": "VASP 6.6.1, with our DFT code for the Born charges, the electronic permittivity and the expansion's effect on the gap; UPET 0.3.1 for the learned potentials; phonopy 4.13.0 to test the phonons; and our own scripts for the force constants, the longest polar waves, Fröhlich's estimate and the expansion", "known_error": "In our tests on tetrahedral group IV, III–V and II–VI semiconductors, 12 slopes near 300 K were typically 12% off measurement, mostly too gentle, and 15 zero-point shifts 40% off (most against the values in Miglio et al., arXiv:2011.12765), mostly too large in size, but other crystals may err far more: in LiH the method missed nearly all of the gap's measured fall from 0 to 300 K."}, "notes": ["Each shift, and each change of the cell, is from the static crystal, whose atoms are at rest. A band edge's shift is positive upward in energy. The edges' wave vectors are the ground state's, and a real or warm crystal may order its valleys otherwise. Excitons, spin–orbit coupling and the phonons' anharmonicity are left out.", "The thermal expansion is by the quasi-harmonic approximation to first order, in the learned potential PET-OMAD, on a structure that the potential relaxed and DFT didn't. Its strains are put on the cell that is given, and DFT gives their effect on the gap.", "Such potentials' expansions are typically 10 to 20% off measurement, and sometimes far more, and they often err on which axis expands more.", "The phonons were calculated in one supercell, of 72 atoms and with one wave vector for its electrons, and interpolated to a mesh of 10×10×6, with a correction for longer polar waves.", "A broadening of the levels by 20 meV leaves the polar phonons' part of the slope unsure by about 20%, and usually too steep.", "With I, spin–orbit coupling can change an edge and its shift.", "The vibrations are calculated without rVV10, in the cell that was relaxed with it.", "Fröhlich's binding, αħω, is what the field of the polar phonons alone would give a carrier at its band edge, and is only for comparison. Its mass is the square of the mean of √m over directions and over the edge's bands, a polar phonon's energy from the edge.", "The remaining notes are on the crystal's structure and ground state.", "With spin–orbit coupling a gap in r²SCAN+rVV10 is usually too narrow, so it needn't be nearer the real one than the gap without."], "caution": "Some of these results are doubtful; see the notes after them.", "structure": {"cell": {"a": 7.297, "b": 7.812, "c": 12.963, "beta": 122.96}, "sites": [["Na", "4e", 0.3048, 0.1016, 0.7591], ["Ti", "2a", 0, 0, 0], ["I", "4e", 0.1099, 0.0271, 0.24], ["I", "4e", 0.2296, 0.6973, 0.0574], ["I", "4e", 0.3686, 0.1851, 0.0602]], "relaxed_in": "r²SCAN+rVV10", "starting_structure": "a calculated one from the Alexandria database"}, "values": {"slope_at_300_K_meV_per_K": null, "zero_point_shift_meV": null, "shift_at_300_K_meV": null, "change_from_0_to_300_K_meV": null, "band_gap_at_300_K_in_r²SCAN+rVV10_eV": null, "by_vibrations_at_a_fixed_lattice": {"slope_at_300_K_meV_per_K": -0.74, "zero_point_shift_meV": -131, "shift_at_300_K_meV": -295}, "valence_edge_at_a_fixed_lattice": {"at": "Γ", "slope_at_300_K_meV_per_K": 0.45, "zero_point_shift_meV": 70, "shift_at_300_K_meV": 172}, "conduction_edge_at_a_fixed_lattice": {"at": "Γ", "slope_at_300_K_meV_per_K": -0.29, "zero_point_shift_meV": -61, "shift_at_300_K_meV": -123}, "frohlich_coupling": {"hole": 2.2, "electron": 2.7}, "frohlich_binding_meV": {"hole": 52, "electron": 64}, "frohlich_mass_m_e": {"hole": 1.1, "electron": 1.7}, "mean_electronic_permittivity": 6.2, "mean_static_permittivity": 13.3, "mean_polar_phonon_meV": 24, "mean_phonon_meV": 12, "rms_displacement_along_one_axis_pm": {"Na": {"0 K": 9.1, "300 K": 23.4}, "Ti": {"0 K": 5.3, "300 K": 14.5}, "I": {"0 K": 4.9, "300 K": 15.9}}}, "ground_state": {"method": "r²SCAN+rVV10", "program": "our DFT code", "energy_above_hull_meV_per_atom": 27, "band_gap_eV": 1.06, "band_gap_with_spin_orbit_eV": 0.77, "magnetic_order": "none"}, "notes_on_the_results": {"notes": ["The expansion changes the volume by +0.73% at 0 K and +4.64% at 300 K, by which temperature it has changed a by +3.12%, b by +1.99% and c by +0.68%.", "That would move the gap by +2 meV at 0 K and −10 meV at 300 K, with a slope of −0.034 meV/K.", "A check by a second learned potential gave no usable result.", "With that expansion the gap's shifts at 0 and 300 K would be −130 and −305 meV, with a slope of −0.772 meV/K. Those totals are too unsure to be among the values, and the shifts at a fixed lattice aren't those of a real crystal.", "Halving that mesh moves the shifts at 0 and 300 K by 18 and 6 meV, and the slope by 0.06 meV/K.", "Another valley lies close to the conduction edge, and may shift differently.", "Na moves so far that anharmonicity, which is left out, probably matters at 300 K.", "In VASP's runs for the vibrations, the gap between the wave vectors of the ground state's edges is 1.09 eV before any shift.", "The remaining notes are on the crystal's structure and ground state.", "The ground state's band edges weren't searched for again with spin–orbit coupling, so its gap with that may be too wide.", "At its size, the gap in r²SCAN+rVV10 is typically 20 to 40% too narrow, by our tests, and can be under half the real one."]}, "run_times": {"this_property": ["Our DFT code, r²SCAN single point (18 atoms, 36 k-points): 16 s on 4 vCPUs (Intel Xeon).", "Our DFT code, r²SCAN DFPT permittivity and Born charges with their ground state (18 atoms, 36 k-points, further k-points of its own for the field's response): 3.8 min on 16 vCPUs (Intel Xeon).", "The learned potential PET-OMAD, relaxation, and quasi-harmonic phonons in supercells (18-atom unit cell): 64 s on 16 vCPUs (Intel Xeon).", "Our DFT code, r²SCAN+rVV10 single point, 4 runs (18 atoms, 75 k-points): 9 to 24 s each on 16 vCPUs (Intel Xeon), summing to 59 s.", "Our DFT code, r²SCAN+rVV10 single point with band energies, 7 runs (18 atoms): from 12 s (24 k-points, bands at 38 k-points) to 25 s (24 k-points, bands at 47 k-points) on 16 vCPUs, summing to 2.2 min.", "The learned potential PET-MAD, relaxation, and quasi-harmonic phonons in supercells (18-atom unit cell): 1.9 min on 16 vCPUs (AMD EPYC)."]}}